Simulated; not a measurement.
{"formula": "CsAuSe2", "space_group": "Cmcm", "property": "spin–orbit splittings at the band edges", "method": {"name": "r²SCAN with spin–orbit coupling", "program": "dft", "known_error": "In our tests on 11 semiconductors with no atom heavier than tellurium, r²SCAN's split-off energies were typically 5% under the measured ones (in Carrier and Wei, arXiv:cond-mat/0403409), while its gaps are usually too narrow, and its spin splittings have had only one test against measurement (Sakano et al., arXiv:1205.3005)."}, "notes": ["The bands, and so the gap, were made self-consistent with spin–orbit coupling, with no atom moved.", "The crystal has an inversion, which with time reversal keeps every level twofold, so no band's spins are split.", "Coordinates of k are in the reciprocal axes of the conventional cell."], "caution": "The crystal's structure or ground state is in some doubt; see the notes after the results.", "structure": {"cell": {"a": 6.383, "b": 13.811, "c": 7.354}, "sites": [["Cs", "4c", 0, 0.1548, 0.25], ["Au", "4c", 0, 0.4984, 0.25], ["Se", "8f", 0, 0.3799, 0.5021]], "relaxed_in": "r²SCAN+rVV10", "starting_structure": "a calculated one from the Alexandria database"}, "values": {"r²SCAN_gap_without_the_coupling_eV": 1.06, "r²SCAN_gap_with_the_coupling_eV": 1.06, "valence_top_at": "near k = (0.39, 0, 0)", "conduction_bottom_at": "zone-boundary point k = (0, 1, 0.5)", "valence_spin_splitting_meV": 0, "valence_spin_splitting_coefficient_α_eV_Å": 0, "conduction_spin_splitting_meV": 0, "conduction_spin_splitting_coefficient_α_eV_Å": 0}, "ground_state": {"method": "r²SCAN+rVV10", "program": "dft", "energy_above_hull_meV_per_atom": 65, "magnetic_order": "none"}, "notes_on_the_results": {"notes": ["Without the coupling, neither edge is a threefold level that lies clear of the other bands, so no split-off energy is given.", "The remaining notes are on the crystal's structure and ground state.", "The crystal lies 65 meV per atom above another structure of this formula, one built by analogy with a form of KAuSe₂, in space group P4/mbm.", "At its size, the gap in r²SCAN+rVV10 is typically 20 to 40% too narrow, by our tests, and can be under half the real one."]}, "run_times": {"this_property": ["r²SCAN single point, 2 runs (8 atoms): 12 s (36 k-points) and 30 s (144 k-points) on 4 vCPUs (Intel Xeon).", "r²SCAN single point with band energies, 5 runs (8 atoms, 36 k-points): from 14 s (bands at 11 k-points) to 25 s (bands at 50 k-points) on 4 vCPUs (Intel Xeon), summing to 84 s.", "r²SCAN+SOC single point with band energies (8 atoms, 36 k-points, with a search for the band edges over many further k-points): 20 s on 16 vCPUs (Intel Xeon).", "Together these used 14 vCPU-minutes."]}}